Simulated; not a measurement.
{"formula": "Sr2NiReO6", "space_group": "I4/m", "property": "surface energy and work function", "of": {"face": "(1 0 1)", "termination": "half a plane of Ni, with O at 1.01 Å beneath it as cut"}, "method": {"name": "r²SCAN on a slab", "program": "dft", "known_error": "In our r²SCAN tests on four faces of Fe and Ni, work functions were 0.25 to 1.0 eV too low, and Fe's mean surface energy matched measurement; other magnets' are untested."}, "notes": ["The slab was started in the crystal's magnetic order, and no other was tried at the face.", "The surface stress is rough: in our test on one face of a metal, it went from 0.8 to 1.9 N/m with the mesh and the thickness.", "The moments are sizes, for each element's outermost atoms, however deep those lie. Each is within a sphere whose radius is about 0.4 of its atom's shortest bond, so a change in that bond at the face changes the value by that alone.", "The cut leaves half of one plane on each side, and a face that ends in a whole plane can have very different values.", "The cut breaks 22.4 Sr–O (2.60 to 3.00 Å) and 11.2 Ni–O (2.02 to 2.06 Å) bonds per nm², for the two new faces together.", "In r²SCAN+U (U = 2.4 eV on Ni) the crystal is a metal. Here it's relaxed and cut without the U, since our slabs can't be started from the orbitals that it fills with one. The slab's d or f electrons may still have settled in other orbitals than the crystal's, which isn't checked directly.", "The slab's atoms weren't shaken in DFT, so any distortion that orders the orbitals at the face may have been missed. In our tests with a U on six faces whose ions have a choice of orbitals, shaking lowered two surface energies, by 12 and 23%.", "The slab is bare and stoichiometric. A learned potential (PET-OMat) chose its cut and starting positions, from which r²SCAN relaxed it. A reconstruction may have been missed, and no other thickness was tried.", "The values leave out spin–orbit coupling.", "The remaining notes are on the crystal's structure and ground state.", "Without a U, r²SCAN can turn an insulating oxide or halide with moments into a metal.", "The magnetic orders were compared without spin–orbit coupling, which is strong on Re, and can change which is lowest.", "r²SCAN can give a metal moments that are too large, or that the real one lacks, and can choose the wrong order."], "caution": "The crystal's structure or ground state is in some doubt; see the notes after the results.", "structure": {"cell": {"a": 5.502, "c": 8.001}, "sites": [["Sr", "4d", 0, 0.5, 0.25], ["Ni", "2a", 0, 0, 0], ["Re", "2b", 0, 0, 0.5], ["O", "4e", 0, 0, 0.2571], ["O", "8h", 0.2228, 0.2935, 0]], "relaxed_in": "r²SCAN", "starting_structure": "a measured one from the Crystallography Open Database", "slab": {"atoms": 60, "thickness_A": 13.6, "surface_cell": {"a": 5.59, "b": 9.57, "gamma": 90.6}}}, "values": {"surface_energy_J_per_m2": 0.9, "work_function_eV": 3.06, "tensile_surface_stress_averaged_over_directions_N_per_m": -1.5, "outer_atoms_move_out_from_slab_middle_A": {"Ni": -0.61}, "moment_within_spheres_of_topmost_atoms_μB": {"Ni": 1.11, "Re": 0.27}, "their_moment_within_spheres_in_the_crystal_μB": {"Ni": 1.68, "Re": 0.45}}, "ground_state": {"method": "r²SCAN", "program": "dft", "energy_above_hull_meV_per_atom": 8, "magnetic_order": "ferromagnetic", "kind_of_order_is_decided_in_this_method": false}, "notes_on_the_results": {"notes": ["The slab has a gap of 0.19 eV, at whose middle the Fermi level is taken.", "Another cut of this face gives 0.93 J/m², as the mean of its two sides.", "The remaining notes are on the crystal's structure and ground state.", "The magnetic order is undecided, since the lowest states are too close to rank with confidence.", "A distortion to a lower symmetry strains the crystal by up to 0.6% and shifts atoms by up to 0.01 Å, which is averaged out in the structure that is given."]}, "run_times": {"this_property": ["The learned potential PET-OMat, first guess at the structure, which DFT may not use (20 atoms): 8 s on 4 vCPUs (AMD EPYC).", "The learned potential PET-OMat, screening and relaxations of candidate slabs, 4 runs: from 1.9 min (at most 96 atoms, 1 face) to 9.4 min (at most 157 atoms, 6 faces) on 16 vCPUs (AMD EPYC), summing to 19 min.", "r²SCAN relaxation in a fixed cell, 4 runs (spin-polarised, cell with vacuum): from 22 min (40 atoms, 49 k-points, 8 steps) to 75 min (60 atoms, 28 k-points, 13 steps) on 16 vCPUs, summing to 3.4 h.", "r²SCAN relaxation in a fixed cell, 2 runs (spin-polarised, cell with vacuum): 25 min (60 atoms, 25 k-points, 9 steps) and 89 min (40 atoms, 49 k-points, 12 steps) on 32 vCPUs (AMD EPYC).", "r²SCAN single point, 9 runs (spin-polarised): from 5.3 min (20 atoms, 900 k-points) to 44 min (60 atoms, 60 k-points, cell with vacuum) on 16 vCPUs, summing to 2.4 h.", "r²SCAN single point with band energies (60 atoms, 60 k-points, bands at 22 k-points, spin-polarised, cell with vacuum): 28 min on 16 vCPUs (Intel Xeon).", "r²SCAN relaxation in a fixed cell, with its SCF unconverged (40 atoms, 49 k-points, spin-polarised, cell with vacuum, 5 steps): 37 min on 16 vCPUs (AMD EPYC).", "Together these used 176 vCPU-hours.", "These runs were for 6 cuts of its faces together."]}}